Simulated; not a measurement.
{"formula": "FeCr2V3(PO4)6", "space_group": "P1", "property": "relaxed structure and formation energy", "method": {"name": "r²SCAN+U (U = 2.5 eV on Fe, 1 eV on Cr and 1 eV on V)", "program": "dft", "known_error": "On oxides and halides with a U in our tests, it missed measured formation enthalpies by 0.03 eV per atom and volumes by 1% on average. Its competing phases and elements may have used any of our builds. Put on one zero, their energies agreed within 0.13 meV per atom in nine of ten, but about one magnetic run in fifty ended in another state."}, "notes": ["A learned potential took the relaxation's first steps, and DFT finished it. No distortion of lower symmetry was looked for, except any that an order of spins or orbitals brings, so the crystal may be unstable against one.", "The hull is built from a list of measured and predicted phases of these elements, in the same method. Most of those were relaxed by a learned potential and then loosely by DFT, which in a few left the potential's cell as it was.", "The energies of the metals with a U, and of O₂, F₂ and Cl₂, each have a shift that is fitted to measured formation enthalpies.", "A label such as Cr1 counts that element's sites, in the structure's order.", "The formation energy is relative to Fe's fitted energy, Cr's fitted energy, V's fitted energy, black P (measured enthalpies usually start from red P or else from white P, which lies higher) and O₂'s fitted energy.", "In our tests on oxides, the gap in r²SCAN with a U missed measured ones by 0.5 eV on average, and was about as often too wide as too narrow.", "r²SCAN+U can choose the wrong magnetic order, or give one to a crystal that really has none.", "With a U, an order of the d orbitals can distort a crystal far more than it really does."], "caution": "Some of these results are doubtful; see the notes after them.", "structure": {"cell": {"a": 8.28, "b": 8.291, "c": 8.34, "alpha": 61.88, "beta": 62, "gamma": 62.04}, "sites": [["Fe", "1a", 0, 0, 0], ["Cr", "1a", 0.1467, 0.1449, 0.1445], ["Cr", "1a", 0.6467, 0.6458, 0.6468], ["V", "1a", 0.2877, 0.2892, 0.2865], ["V", "1a", 0.5024, 0.5043, 0.5065], ["V", "1a", 0.7906, 0.7849, 0.7871], ["P", "1a", 0.1006, 0.6925, 0.3943], ["P", "1a", 0.1935, 0.5987, 0.8963], ["P", "1a", 0.3961, 0.0999, 0.6944], ["P", "1a", 0.5996, 0.8952, 0.1936], ["P", "1a", 0.6939, 0.3939, 0.101], ["P", "1a", 0.8965, 0.1919, 0.5988], ["O", "1a", 0.0403, 0.6438, 0.8183], ["O", "1a", 0.0504, 0.2084, 0.3941], ["O", "1a", 0.0869, 0.8972, 0.2414], ["O", "1a", 0.1432, 0.5385, 0.3189], ["O", "1a", 0.1509, 0.7516, 0.9726], ["O", "1a", 0.2064, 0.3933, 0.048], ["O", "1a", 0.2427, 0.0834, 0.8994], ["O", "1a", 0.2537, 0.6484, 0.472], ["O", "1a", 0.3235, 0.1426, 0.54], ["O", "1a", 0.3936, 0.0488, 0.2099], ["O", "1a", 0.3989, 0.5848, 0.7443], ["O", "1a", 0.4712, 0.2537, 0.6554], ["O", "1a", 0.5383, 0.3224, 0.1375], ["O", "1a", 0.551, 0.8934, 0.7101], ["O", "1a", 0.5833, 0.7407, 0.3993], ["O", "1a", 0.6447, 0.822, 0.0392], ["O", "1a", 0.6507, 0.4679, 0.2542], ["O", "1a", 0.7104, 0.5488, 0.8946], ["O", "1a", 0.7427, 0.3972, 0.5845], ["O", "1a", 0.7524, 0.9705, 0.1565], ["O", "1a", 0.8236, 0.0365, 0.6393], ["O", "1a", 0.8953, 0.7057, 0.5476], ["O", "1a", 0.8998, 0.2405, 0.0835], ["O", "1a", 0.9717, 0.1492, 0.7525]], "relaxed_in": "r²SCAN+U (U = 2.5 eV on Fe, 1 eV on Cr and 1 eV on V)", "before_relaxation": {"source": "a calculated one from the Materials Project", "space_group": "R3", "cell": {"a": 8.625, "c": 20.811}, "sites": [["Fe", "3a", 0, 0, 0], ["Cr", "3a", 0, 0, 0.1452], ["Cr", "3a", 0, 0, 0.646], ["V", "3a", 0, 0, 0.2896], ["V", "3a", 0, 0, 0.5023], ["V", "3a", 0, 0, 0.7895], ["P", "9b", 0.0004, 0.2952, 0.8958], ["P", "9b", 0.0388, 0.6671, 0.0636], ["O", "9b", 0.0046, 0.2017, 0.9572], ["O", "9b", 0.0099, 0.8097, 0.4576], ["O", "9b", 0.0142, 0.1796, 0.5692], ["O", "9b", 0.018, 0.8364, 0.0723], ["O", "9b", 0.1372, 0.6707, 0.0025], ["O", "9b", 0.1387, 0.4689, 0.5018], ["O", "9b", 0.1671, 0.6797, 0.3897], ["O", "9b", 0.1677, 0.4878, 0.8877]]}}, "values": {"formation_energy_eV_per_atom": -2.421, "energy_above_hull_meV_per_atom": 56, "band_gap_eV": 0.97, "gap_is_direct": false, "least_direct_gap_eV": 1.0, "density_g_per_cm3": 3.47, "volume_Å3_per_atom": 11.74, "magnetic_order": "ferrimagnetic", "kind_of_order_is_decided_in_this_method": false, "net_moment_μB_per_formula_unit": 3.0, "dimensions_of_bonding": 3, "is_polar": true, "nearest_neighbours_Å": {"P–O": 1.5, "Fe–O": 1.9, "V–O": 1.91, "Cr–O": 2.03}, "neighbours": {"Fe": "6 O at 1.90 to 2.11 Å [FeO₆ octahedron, uneven bonds, angles 74 to 103°]", "Cr1 and Cr2": "6 O at 2.03 to 2.08 Å [CrO₆ octahedron, angles 76 to 104°]", "V1, V2 and V3": "6 O at 1.91 to 2.06 Å [VO₆ octahedron, angles 77 to 100°]", "P1, P2, P3, P4, P5 and P6": "4 O at 1.50 to 1.58 Å", "O1, O4, O8, O9, O12, O13, O16, O17 and O21": "1 P at 1.50 to 1.51 Å and 1 V at 1.91 to 1.97 Å (P–O–V 150 to 154°)", "O2, O6, O10, O11, O14, O15, O18, O19 and O22": "1 P at 1.56 to 1.58 Å, 1 V at 2.02 to 2.06 Å and 1 Cr at 2.03 to 2.08 Å", "O3, O7 and O23": "1 P at 1.56 to 1.57 Å, 1 Cr at 2.03 to 2.04 Å and 1 Fe at 2.09 to 2.11 Å", "O5, O20 and O24": "1 P at 1.51 Å and 1 Fe at 1.90 Å (P–O–Fe 147 to 150°)"}, "shortest_distances_of_other_pairs_Å": {"Cr–V": 2.83, "Fe–Cr": 2.91}, "lowest_mixture_of_other_formulas": [{"formula": "VPO4", "space_group": "Cmcm", "share_of_atoms": 0.5, "formation_energy_eV_per_atom": -2.574, "structure_is_from": "the Materials Project"}, {"formula": "CrPO4", "space_group": "Imma", "share_of_atoms": 0.333, "formation_energy_eV_per_atom": -2.47, "structure_is_from": "the Materials Project"}, {"formula": "FePO4", "space_group": "P-1", "share_of_atoms": 0.167, "formation_energy_eV_per_atom": -2.197, "structure_is_from": "the Materials Project"}], "energy_above_that_mixture_meV_per_atom": 56}, "notes_on_the_results": {"notes": ["The crystal's structure is within 0.1 Å of space group R3.", "The crystal's relaxation began in space group R3 with 36 atoms in the primitive cell, and didn't keep that symmetry.", "Through its 6 O, Fe shares a face with 1 Cr, and corners with 6 P. Through its 6 O, Cr1 shares faces with 1 Fe and 1 V, and corners with 6 P. Through its 6 O, Cr2 shares faces with 2 V, and corners with 6 P. Through its 6 O, each V shares a face with 1 Cr, and corners with 6 P. Through its 4 O, each P shares corners with 1 Fe, 2 Cr and 3 V.", "The FePO₄ in the mixture lies 17 meV per atom below a measured form, which is in space group P3_121 (COD 1518115).", "No other structure of this formula was found to lie lower.", "The magnetic order is undecided, since the lowest states are too close to rank with confidence.", "Occupations of the d shells' natural orbitals, out of 1 for each spin, with U = 1 eV on Cr and 2.5 eV on Fe and 1 eV on V: Fe, majority 1.00, 0.99 × 4 and minority 0.21 × 2, 0.11 × 2, 0.09; Cr1, majority 0.98, 0.97 × 2, 0.28 × 2 and minority 0.21 × 2, 0.08 × 2, 0.07; Cr2, majority 0.98 × 2, 0.97, 0.28, 0.27 and minority 0.21 × 2, 0.09, 0.08, 0.07; V1, majority 0.98, 0.97, 0.23, 0.21, 0.14 and minority 0.20, 0.19, 0.11, 0.08, 0.07. Other sites are left out.", "The electrons with a U may settle in several states, and this is the lowest that a search found in this cell. The orbitals with a U have less symmetry than the starting structure, and the atoms were free to follow.", "The band gap is indirect, from the zone-boundary point k = (0, 0.5, 0) to the zone-boundary point k = (0.5, 0.5, 0.5). Both edges of the gap belong to the minority spin. The least direct gap within one spin lies at the zone-boundary point k = (0.5, 0, 0.5). Here k is in the reciprocal axes of the conventional cell."]}, "run_times": {"relaxation_and_ground_state": ["The learned potential PET-OMat, first guess at the structure, which DFT may not use (36 atoms): 14 s on 4 vCPUs (Intel Xeon).", "r²SCAN+U single point (36 atoms, 3×3×3 k-mesh, spin-polarised): 50 s on 16 vCPUs (AMD EPYC).", "r²SCAN+U search for the lowest filling of the orbitals, 3 runs (36 atoms, spin-polarised, light settings): from 77 s (8 k-points) to 27 min (9 k-points) on 4 vCPUs (Intel Xeon), summing to 46 min.", "r²SCAN+U single point, 63 runs: from 15 s (36 atoms, 3×3×3 k-mesh, spin-polarised, light settings) to 5.6 min (72 atoms, 72 k-points, spin-polarised) on 16 vCPUs, summing to 66 min.", "r²SCAN+U relaxation, 11 runs: from 1.9 min (36 atoms, 120 k-points, 3 steps) to 5.7 min (36 atoms, 144 k-points, spin-polarised, 2 steps) on 16 vCPUs, summing to 37 min.", "r²SCAN+U single point with band energies, 2 runs (36 atoms, 144 k-points, spin-polarised): 2.8 min (bands at 66 k-points) and 3.8 min (bands at 232 k-points) on 16 vCPUs (AMD EPYC).", "Together these used 33 vCPU-hours."]}}